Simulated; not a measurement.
{"formula": "NaCuTeSe3", "space_group": "P2_1/m", "property": "orbital make-up of the electronic states", "method": {"name": "r²SCAN+rVV10, with Löwdin's projections of the states", "program": "our DFT code", "known_error": "In our tests on 61 crystals, our DFT code and VASP agreed within 0.05 eV on a centre and 1 point on a share nine times in ten, but another choice of orbitals often changes a share by 10 to 60% of itself, and typically moves a centre by 0.1 eV, or by 0.3 for an early metal's d and 0.7 for a metal's p."}, "notes": ["Our DFT code projects the states on free atoms' orbitals, made orthogonal by Löwdin's method, and our own script averages over energy, so counts and shares are approximate.", "A shell's centre is the mean energy of the middle 80% of its filled states, over all its element's atoms, and its marks are the means around their 10% and 90% points. Its count includes its share of the bonds, so a formally empty shell has one too.", "Energies are from the Fermi level, and states are counted down to −12 eV, or −17 for Te 5s, Te 5p and Se 4p. A shell may have gaps between its marks, so its centre is a mean and needn't be a level. Weight in a distant band can pull a mark far out, and the centre too.", "Densities of states are of both spins, and are converged to about 5%, except beside narrow peaks and in dips. Those at the Fermi level are averaged over about 0.1 eV, so beside a steep edge they take in its tail.", "The rest of the states lies in shells that aren't named, such as most elements' outer s, or in no orbital, as between the atoms. Most metals' empty p shells aren't projected on, so their neighbours' counts and shares take in part of that weight.", "These states are calculated without spin–orbit coupling, which would split Se 4p and Te 5p.", "The remaining notes are on the crystal's structure and ground state.", "r²SCAN+rVV10 puts Cu's and Ag's filled d levels too high, so such a compound's gap is typically 0.6 to 1.1 eV too narrow, and can close."], "values": {"filled_shells": {"Cu 3d": {"electrons_per_atom": 9.8, "centre_eV": -2.29, "lower_mark_eV": -3.8, "upper_mark_eV": -1.0}, "Te 5s": {"electrons_per_atom": 2.0, "centre_eV": -12.21, "lower_mark_eV": -15.5, "upper_mark_eV": -3.8}, "Te 5p": {"electrons_per_atom": 3.2, "centre_eV": null, "lower_mark_eV": null, "upper_mark_eV": -3.3}, "Se 4p": {"electrons_per_atom": 4.7, "centre_eV": -3.41, "lower_mark_eV": -6.0, "upper_mark_eV": -1.2}}, "states_at_the_fermi_level_per_eV_per_atom": 0.12, "mean_states_per_eV_per_atom_in_ranges_from_the_fermi_level": {"−1.5 to 0 eV": 0.51, "−0.3 to 0 eV": 0.14, "0 to 0.3 eV": 0.067, "0 to 1.5 eV": 0.44}, "shares_at_the_fermi_level_percent": {"Se 4p": 52, "Cu 3d": 31, "Te 5p": 11, "the rest": 6}, "states_at_the_fermi_level_per_eV_per_atom_of_its_element": {"Cu 3d": 0.22, "Te 5s": 0.001, "Te 5p": 0.082, "Se 4p": 0.12}}, "structure": {"cell": {"a": 8.609, "b": 3.991, "c": 8.542, "beta": 102.97}, "sites": [["Na", "2e", 0.2449, 0.25, 0.1836], ["Cu", "2e", 0.5742, 0.25, 0.0706], ["Te", "2e", 0.1588, 0.25, 0.6697], ["Se", "2e", 0.4826, 0.25, 0.7777], ["Se", "2e", 0.8146, 0.25, 0.5559], ["Se", "2e", 0.8763, 0.25, 0.1103]], "relaxed_in": "r²SCAN+rVV10", "starting_structure": "a calculated one from the Alexandria database"}, "ground_state": {"method": "r²SCAN+rVV10", "program": "our DFT code", "energy_above_hull_meV_per_atom": 74, "magnetic_order": "none"}, "notes_on_the_results": {"notes": ["Part of Te 5p lies far down, among the s bands, which pull its lower mark down to −11.0 eV, and can pull its centre too, which comes out at −5.67 eV, so neither is given as a value.", "Within 1.5 eV of the Fermi level the density of states, per eV and atom and averaged over about 0.1 eV, is highest (1.12) at −1.00 eV. Within 1.5 eV of the Fermi level it is lowest (0.063) at +0.15 eV."]}, "run_times": {"this_property": ["Our DFT code, r²SCAN+rVV10 single point with density of states (12 atoms, 225 k-points, 1,088-point k-mesh for the density of states): 90 s on 16 vCPUs (Intel Xeon)."]}}